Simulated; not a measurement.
{"material": "amorphous Si₅₃Ca₄₇ oxide", "nominal_atomic_percent": {"Ca": 18.58, "O": 60.47, "Si": 20.95}, "how_its_cells_were_made": "The learned potential PET-MAD-S 1.6 cooled 6 melts of about 100 atoms (starting temperature 3500 to 4000 K) at 78 to 88 K/ps, with its pressure corrected to DFT's, to 45% of their starting temperature, and then to 300 K in a few ps. VASP, in r²SCAN+rVV10 without spin, then relaxed each glass's atoms and volume at 0 K. Springs kept the hot anions from pairing. So fast a quench leaves more disorder than a real glass has, and the composition may really crystallise or unmix.", "cell": "Number 6 of 6. One cell's values scatter about the glass's.", "atoms_in_the_cell": {"Ca": 19, "O": 61, "Si": 21}, "structure": {"method": "A learned potential's quench, last relaxed in r²SCAN+rVV10 by our DFT code.", "cubic_cell_side_angstrom": 11.179, "positions_angstrom": {"Ca": [[9.07, 7.21, 10.3], [3.94, 5.29, 8.31], [6.37, 0.92, 1.41], [4.78, 7.04, 10.99], [7.45, 4.06, 2.37], [0.33, 3.47, 3.46], [0.94, 8.54, 4.35], [7.53, 3.7, 7.43], [1.66, 8.94, 10.92], [8.66, 2.56, 10.65], [1.54, 10.9, 6.92], [9.37, 9.18, 7.32], [4.04, 9.12, 8.18], [7.29, 6.76, 6.17], [6.59, 0.34, 9.12], [0.19, 5.41, 6.61], [7.49, 7.33, 2.07], [4.01, 2.73, 10.88], [0.88, 1.22, 0.75]], "O": [[6.4, 9.54, 8.35], [3.84, 8.93, 3.67], [6.62, 3.0, 0.31], [7.42, 2.26, 5.48], [10.1, 9.96, 3.18], [4.82, 10.33, 1.61], [9.39, 9.43, 9.62], [10.58, 10.38, 0.63], [2.75, 2.82, 4.0], [6.6, 10.97, 5.47], [10.75, 3.33, 10.47], [0.1, 8.02, 6.55], [10.34, 0.76, 9.92], [8.09, 0.23, 11.03], [10.73, 5.64, 4.36], [3.66, 0.16, 8.14], [3.4, 4.34, 6.02], [2.84, 1.82, 6.47], [5.56, 8.54, 5.64], [7.99, 7.43, 8.17], [1.26, 4.61, 9.03], [5.0, 4.81, 10.38], [7.99, 5.83, 3.88], [0.15, 7.05, 8.98], [5.28, 7.2, 8.56], [9.53, 0.86, 4.73], [5.0, 4.19, 3.89], [1.9, 2.21, 10.12], [4.48, 2.36, 1.95], [11.11, 5.77, 11.1], [2.9, 8.79, 6.01], [2.41, 6.66, 10.42], [9.5, 4.06, 1.36], [8.98, 5.12, 6.26], [2.15, 6.59, 7.47], [8.13, 8.77, 5.41], [0.78, 8.57, 1.96], [1.68, 9.14, 8.51], [8.55, 1.76, 8.35], [0.73, 10.71, 4.84], [0.07, 1.26, 2.85], [5.55, 1.61, 7.05], [9.24, 3.5, 4.17], [2.5, 10.98, 0.46], [7.71, 1.81, 2.92], [0.9, 3.51, 5.68], [5.26, 7.65, 1.88], [4.13, 6.56, 4.86], [6.47, 9.4, 3.35], [4.98, 0.58, 10.72], [7.61, 4.4, 9.55], [9.36, 8.16, 1.27], [0.02, 2.42, 8.13], [3.96, 9.18, 10.53], [5.83, 5.05, 6.34], [5.02, 1.61, 4.43], [7.0, 5.56, 0.76], [10.47, 11.17, 7.38], [4.08, 2.94, 8.59], [1.02, 3.76, 1.38], [6.91, 7.92, 10.52]], "Si": [[6.11, 1.3, 5.56], [6.66, 8.04, 8.93], [8.53, 2.02, 4.27], [2.41, 3.11, 5.59], [6.54, 4.51, 10.78], [10.48, 9.17, 1.79], [9.24, 5.13, 4.64], [10.77, 0.14, 3.89], [0.8, 3.07, 9.41], [1.15, 7.81, 7.77], [4.05, 8.18, 5.1], [1.05, 6.02, 9.91], [4.02, 10.59, 0.14], [5.03, 9.04, 2.57], [10.08, 1.2, 8.31], [4.66, 5.06, 5.25], [3.97, 1.65, 7.68], [10.9, 4.29, 0.65], [6.78, 9.45, 4.97], [4.3, 2.73, 3.46], [9.48, 10.68, 10.6]]}}, "density": {"method": "The volume that VASP's r²SCAN+rVV10 gave after the learned potential's quench.", "known_error": "It was 4% from the measured density (root mean square) in 45 oxide glasses and dense films.", "g_per_cm3": 2.77}, "thermal_conductivity": {"method": "Calculated by the harmonic theory of Allen and Feldman, in r²SCAN+rVV10 without spin, by our plane-wave PAW DFT code. That relaxed the cell's atoms again at its volume, to 0.003 eV/Å, and found its force constants by perturbation theory, at 500 eV and Γ. They were interpolated to 4×4×4 wavevectors, with the long-ranged forces of the Born charges. A mode's diffusivity sums its couplings to the others by the heat flux, and we gave that sum's delta function a Gaussian's standard deviation of 1.2 meV, which is four spacings of the lower half of the modes. The modes have Bose–Einstein statistics, and the structure is frozen at every temperature. Anharmonicity, the long free paths of sound waves, any electrons' heat and a film's interfaces are left out.", "known_error": "It usually reads low, and it failed its check on films. For about 55 bulk oxide glasses at room temperature, it gave a median 0.8 of the measured value, and 0.65 to 1.1 for eight in ten. About a quarter of those were measured as diffusivities, which we multiplied by our own heat capacities. For 19 oxide and nitride films the median was 0.8 too, but that range was 0.5 to 1.6, and it predicted the changes between one laboratory's films no better than assuming none. In–Zn and In–Ga–Zn oxides read 0.45 to 0.75, and no oxide of Hf or Zr could be checked. Other temperatures are nearly unchecked, and the cold values can be much lower still, as Si₃N₄'s was at 100 K.", "at_300_k_w_per_m_k": 0.776, "along_x_y_and_z_at_300_k_w_per_m_k": [0.676, 0.866, 0.787], "by_temperature_w_per_m_k": {"100 K": 0.44, "150 K": 0.585, "200 K": 0.675, "250 K": 0.734, "300 K": 0.776, "400 K": 0.832, "500 K": 0.865, "600 K": 0.886}}, "dielectric_response": {"method": "Perturbation theory in r²SCAN+rVV10 by our DFT code, on a shifted 2×2×2 mesh, with the ions' part from the harmonic modes at Γ. One soft mode can dominate that part in a cell.", "known_error": "These weren't themselves checked against measurements. In 356 oxide cells both constants were a median 2% above those of a method in VASP, whose static constant erred by about 25% against measured oxides. That one was 1.6 to 1.8 times too high for five of nine films with much La or Zr, and only 0.4 to 0.6 of the four highest measured constants, those of Nb₂O₅, SrTa₂O₆, LaLuO₃ and a bismuth borate.", "electronic_dielectric_constant": 2.64, "static_dielectric_constant": 8.17, "mean_born_charges_e": {"Ca": 2.35, "O": -1.77, "Si": 3.02}}, "run_times": ["r²SCAN+rVV10 relaxation, perturbation theory with a field and Allen–Feldman sums in our DFT code (101 atoms): 443 s on 16 vCPUs (AMD EPYC)."]}